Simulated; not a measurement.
{"title": "A matched pair for the selective deposition of Mo: Mo(MeCp)(CO)₂(NO), with no inhibitor, on oxidised Co and on SiO₂", "precursor": "Mo(MeCp)(CO)₂(NO) [dicarbonyl(methylcyclopentadienyl)(nitrosyl)molybdenum]", "co-reactant": "H₂ [hydrogen]", "series": ["Selective deposition: Mo(MeCp)(CO)₂(NO) [dicarbonyl(methylcyclopentadienyl)(nitrosyl)molybdenum], with no inhibitor, on two surfaces. The first is each member in turn, and the second is amorphous SiO₂ with 4.1 OH per nm²", "Selective deposition: each precursor, with no inhibitor, on two surfaces. The first is wurtzite CoO(0001) with 5.7 bridging OH per nm² (a model of cobalt's native oxide), and the second is amorphous SiO₂ with 4.1 OH per nm²"], "method": "Plane-wave PAW DFT, on periodic slabs. Learned potentials quenched any glass and proposed the poses and paths, and r²SCAN+rVV10 refined the lowest, so it gives the structures, bond lengths and charges. The other functionals' energies are single points on those structures, with hybrids only where the slab has a gap. A lower pose or path may exist, and only a few sorts of first reaction were searched.", "known_errors": "Such calculations failed our test of whether they predict a measured selectivity. A kinetic rule, which we fixed beforehand, turned their energies into a call of growth on one surface, on the other, or with no selectivity. It was right for 22 of 50 published cases (44%), where always saying “no selectivity” is right for 25. Of the 25 selective cases it got 6 and had 3 backwards, and it called 9 of the other 25 selective. Where all the functionals agreed it was right for 19 of 38. On 24 further cases it got 11, as does that same guess. This tests the slabs, the energies and that rule together, and says nothing of any one energy's accuracy. The simpler comparisons of rates that are given here weren't tested themselves, and neither they nor the methods' agreement should be read as a forecast of whether or where a film grows. Each surface is one small, ideal patch, which is taken to stay as it is. A rate is that of the most reactive site that was found, however scarce, so a face with few such sites can seem as reactive as one with many. Steps, grain boundaries, dirt, later reactions, the precursor's decomposition in the gas and the growth of nuclei are left out, so a ratio of first steps' rates isn't a film's selectivity. This method's transition states missed our check against measurements: r²SCAN+rVV10 put 18 of 19, mostly of small molecules on silicon and metals, lower against the gas than experiments do, and was off by 0.38 eV on average (76% of their mean size, or 3.7 decades in a rate at 250 °C), and rev-vdW-DF2 by 0.30 eV (59%). A second check judged r²SCAN+rVV10's mean errors by pass marks that we fixed beforehand. Its measurements are mostly of small molecules, and its desorptions mostly of weakly bound ones, near 200 K. The 55 free-energy barriers to desorption from metals were 22% off, mostly too high, which passes, but is no better than guessing one value for all (rev-vdW-DF2 was 30% off, mostly too low, and misses). Without Au and Ag r²SCAN+rVV10's error is 32%, which would miss. The 31 on bare oxides and graphite were 18% off, which passes (rev-vdW-DF2 was 29% off, and misses). The 20 prefactors of desorption were 1.5 decades off, mostly too high, which only just passes, but is no better than guessing one value for all. The 16 free-energy barriers to a first reaction on metals were 26% off, mostly too low, which misses (rev-vdW-DF2 was 26% off, mostly too low, and misses). The 14 free-energy barriers to a layer's decomposition on metals were 51% off, mostly too high, which misses, and is no better than guessing one value for all (rev-vdW-DF2 was 50% off, and misses). The worst was four times too high, in a perfect layer that left its fragments no free site, and 3 more layers gave no value. The 10 chances that a precursor reacts at a collision were 4.2 decades off, too high in 8, which misses, and is no better than guessing one value for all (rev-vdW-DF2 was 4.0 decades off, too high in 8, and misses). About half of those references are our estimates from the dose that saturates a face, whereas the calculation is for its best site. The 12 chances that H₂ or CH₄ reacts at a collision with a metal were 1.6 decades off, too high in 12, which passes (rev-vdW-DF2 was 1.0 decades off, too high in 10, and passes). The 43 full layers' densities were 27% off, which misses. On metals the outcome was right for 42 of 43 molecules that react on heating, and 18 of 27 that leave whole, which misses. Another 5 of its slowest cases hadn't ended. No rate was checked for a precursor of Mo, Ru or Hf, on a native oxide, or for any precursor on a layer. On the cobalt oxide, rev-vdW-DF2 and optB88-vdW nearly close the slab's gap (to 0.1 and 0.2 eV, against 0.9 in r²SCAN+rVV10 and 2.6 in HSE06-D3(BJ)), so their values there deserve less trust. For two layers' loss by heat they put the products 0.4 to 1.1 eV (18 to 36%) below r²SCAN+rVV10's, where HSE06-D3(BJ) put them 0.3 eV above. The SiO₂ slab isn't in its lowest form. The values here count from the slab as it was prepared, unless they say otherwise.", "definitions": "Energies are electronic ones, in eV, with no zero-point term. A binding energy, a top and a reaction energy count from the surface and the molecule apart, and are negative where they lie lower. A reaction's top is its highest saddle, or what stands in for one, and its products may lie higher still. Its barrier is that top above the whole molecule's bound state, as it's given. No barrier was searched between that state and the gas or a path's start, so the desorption barrier is taken as the binding's size. A reaction's values are those of the site where its path was followed, and its product may lie lower at another. A table of the fastest reaction's rates takes each method's own fastest at each temperature. A star marks what is bound to the surface, and ·H a molecule or ligand that has taken up a hydrogen.", "rates": {"about": "Rates are by transition-state theory, from each named method's energies on r²SCAN+rVV10's structures, with a value for each temperature. The spread is the range of the methods' logarithms. rev-vdW-DF2 and optB88-vdW are close kin, so their agreement shows little. Gases are ideal, with their translation, rigid rotation, symmetry number and spin. Calculated vibrations are r²SCAN+rVV10's harmonic ones, of the whole molecule and of the surface's light atoms that it engages. A small imaginary one counts as real, and any under 50 cm⁻¹ is raised to that. Estimated vibrations come from a rule of ours, which turns a gas's rigid motions into soft vibrations and is fitted to calculated ones, so their prefactors are only typical ones. On 919 calculated states, most of them outside that fit, it misses the free energy's thermal part by 12% on average (about 13-fold in a rate at 280 °C), and by far more with bulky ligands, so it's shifted to match a like calculated state where there is one. Where H₂ meets a precursor's fragment, the estimate for a top or an added product is instead the median of the like calculated ones, which misses those by 7% on average. Every site is taken to cover 0.2 nm², to match the calculated one, to ignore its neighbours and to trap each molecule that strikes it while it's empty. Desorption follows from that by detailed balance. “At once” marks a constant over kT/h, about 10¹³ s⁻¹, where this theory fails and no spread is given. A reaction's rate is how fast an unreacted site is converted for good, if that were its only reaction. A product can fall back until its by-product leaves, or until a further step uses it up, which is assumed to take a second. Only the time that a site spends unreacted is counted, so a rate can exceed that step's. The rate includes the wait for a molecule, so it can't exceed the collisions, and methods that all reach that limit may still differ on the barrier. Tunnelling, other conformers and a weakly bound molecule's free gliding are left out, so the spread isn't the whole error. These are single steps on an ideal face, and not rates of growth.", "celsius": [150, 250, 350], "pressures_Pa": {"co-reactant": 100}}, "surfaces": {"oxidised Co": {"is": "wurtzite CoO(0001) with 5.7 bridging OH per nm² (a model of cobalt's native oxide)", "note": "A real native oxide is disordered, has the metal beneath it, and is closer to Co(OH)₂ and rock-salt CoO, whose Co has six bonds. Wurtzite stands in for those because a rock-salt slab had several orbital states within about 0.1 eV, between which repeated runs differed. No Hubbard U is applied to Co.", "slab's_band_edges_from_the_vacuum_eV": {"r²SCAN+rVV10": {"highest_filled": -4.19, "lowest_empty": -3.25}, "HSE06-D3(BJ)": {"highest_filled": -5.26, "lowest_empty": -2.65}}}, "SiO₂": {"is": "amorphous SiO₂ with 4.1 OH per nm²", "note": "This is one patch of 1.5 nm² of one glass, whose sites differ from each other and from other patches'. It has strained small rings, and hollows about 5 Å deep.", "slab's_band_edges_from_the_vacuum_eV": {"r²SCAN+rVV10": {"highest_filled": -8.15, "lowest_empty": -1.93}, "HSE06-D3(BJ)": {"highest_filled": -9.09, "lowest_empty": -1.75}}}}, "precursor_on_the_clean_surfaces": {"oxidised Co": {"cell": "1.40 nm², 120 atoms before the gas, 1×1 k-points and 540 eV", "doubts": ["Some of these results are doubtful; see the notes after them."], "whole_molecule": {"held_by": "no bond or hydrogen bond, going by distances", "shortest_distances_Å": {"its O to the face's Co": 2.43}, "bader_charge_of_the_bound_molecule_e": -0.06, "binding_energy_eV": {"r²SCAN+rVV10": -0.89, "rev-vdW-DF2": -0.56, "optB88-vdW": -0.83, "HSE06-D3(BJ)": -0.83, "spread": "0.33 eV (37%)"}, "vibrations": "calculated", "desorption": {"log10_prefactor_per_second_at_250_C": 18.1, "log10_rate_constant_per_second": {"r²SCAN+rVV10": [8.7, 10.5, 11.7], "rev-vdW-DF2": [12.7, "at once", "at once"], "optB88-vdW": [9.5, 11.1, 12.2], "HSE06-D3(BJ)": [9.4, 11.1, 12.2], "spread": [4.0, null, null]}}}, "fastest_reaction_by_r²SCAN+rVV10_at_250_C": {"equation": "O–H* + Mo(MeCp)(CO)₂(NO) → O–Mo(CO)₂(NO)* + MeCpH", "doubts": ["Some of these results are doubtful; see the notes after them."], "sort": "exchange of its MeCp with the face's O–H", "lengths_at_its_top_Å": {"O–H, parting": 0.96, "H–C, forming": 2.95, "Mo–O, forming": 2.35}, "barrier_eV": {"rev-vdW-DF2": 0.44, "optB88-vdW": 0.46, "HSE06-D3(BJ)": 1.3}, "reaction_energy_with_the_by_product_in_the_gas_eV": {"r²SCAN+rVV10": 0.17, "rev-vdW-DF2": 0.16, "optB88-vdW": -0.01, "HSE06-D3(BJ)": 0.54, "spread": "0.55 eV (324%)"}, "desorption_barrier_of_the_by_product_eV": {"r²SCAN+rVV10": 1.0, "rev-vdW-DF2": 0.89, "optB88-vdW": 1.03, "HSE06-D3(BJ)": 0.79, "spread": "0.24 eV (24%)"}, "vibrations": "calculated", "log10_prefactor_per_second_at_250_C": 12.4, "notes_on_the_results": {"doubts": ["Its saddle is very loose, or another motion's."]}}, "log10_rate_of_the_fastest_reaction_per_site_per_second": {"rev-vdW-DF2": [-1.0, -1.2, -1.3], "optB88-vdW": [1.9, 1.1, 0.7], "HSE06-D3(BJ)": [-4.0, -3.6, -3.4]}, "other_reactions": [{"equation": "Mo(MeCp)(CO)₂(NO) → MoC₈H₇NO₃*, with new covalent bonds", "r²SCAN+rVV10": {"reaction_energy_eV": -0.79}, "notes_on_the_results": {"doubts": ["At 250 °C its product mostly falls back."]}}, {"equation": "Mo(MeCp)(CO)₂(NO) → Mo(MeCp)(CO)(NO)* + CO", "r²SCAN+rVV10": {"reaction_energy_with_the_by_product_in_the_gas_eV": -0.04}}, {"equation": "Mo(MeCp)(CO)₂(NO) → C₈H₆MoNO₃* + H*, by C–H scission", "r²SCAN+rVV10": {"reaction_energy_eV": -0.53}, "notes_on_the_results": {"doubts": ["At 250 °C its product mostly falls back.", "A path with a saddle 0.49 eV lower was passed over, for its poorer product or its other stages."]}}, {"equation": "Mo(MeCp)(CO)₂(NO) → Mo(CO)₂(NO)* + MeCp*", "doubts": ["Some of these results are doubtful; see the notes after them."], "r²SCAN+rVV10": {"reaction_energy_eV": -1.49}, "notes_on_the_results": {"doubts": ["Another proposed path, which might be lower, came to nothing in DFT.", "A stretch of its way has no located saddle, and a higher one may lie there.", "One of its bonds parts where no saddle was located, so its saddle is that of another stage.", "Its saddle is very loose, or another motion's.", "Its reaction energy is that of a lower form of the product, to which no way was calculated."]}}], "notes_on_the_results": {"doubts": ["D3's coefficients for Mo switch near these structures, by a step of about 0.12 eV for each such atom, so HSE06-D3(BJ)'s values are less sure."]}}, "SiO₂": {"cell": "1.45 nm², 101 atoms before the gas, 1×1 k-points and 540 eV", "doubts": ["Some of these results are doubtful; see the notes after them."], "whole_molecule": {"held_by": "2 hydrogen bonds between its O and the face's H", "shortest_distances_Å": {"its O to the face's H": 1.76}, "its_most_stretched_bond": "N–O, by 3%", "bader_charge_of_the_bound_molecule_e": 0.03, "binding_energy_eV": {"r²SCAN+rVV10": -1.17, "rev-vdW-DF2": -1.04, "optB88-vdW": -1.4, "HSE06-D3(BJ)": -1.32, "ωB97M-V": -1.34, "spread": "0.36 eV (31%)"}, "vibrations": "calculated", "desorption": {"log10_prefactor_per_second_at_250_C": 19.3, "log10_rate_constant_per_second": {"r²SCAN+rVV10": [6.5, 9.0, 10.6], "rev-vdW-DF2": [8.1, 10.2, 11.7], "optB88-vdW": [3.7, 6.7, 8.7], "HSE06-D3(BJ)": [4.7, 7.5, 9.4], "ωB97M-V": [4.5, 7.3, 9.2], "spread": [4.4, 3.5, 3.0]}}}, "fastest_reaction_by_r²SCAN+rVV10_at_250_C": {"equation": "O–H* + Mo(MeCp)(CO)₂(NO) → O–Mo(CO)₂(NO)* + MeCpH", "sort": "exchange of its MeCp with the face's O–H", "lengths_at_its_top_Å": {"O–H, parting": 0.98, "H–C, forming": 1.93, "Mo–O, forming": 2.52}, "barrier_eV": {"r²SCAN+rVV10": 1.79, "rev-vdW-DF2": 1.82, "optB88-vdW": 1.83, "HSE06-D3(BJ)": 1.87, "ωB97M-V": 2.08, "spread": "0.29 eV (16%)"}, "reaction_energy_with_the_by_product_in_the_gas_eV": {"r²SCAN+rVV10": 0.56, "rev-vdW-DF2": 0.67, "optB88-vdW": 0.36, "HSE06-D3(BJ)": 0.55, "ωB97M-V": 0.63, "spread": "0.31 eV (55%)"}, "desorption_barrier_of_the_by_product_eV": {"r²SCAN+rVV10": 1.0, "rev-vdW-DF2": 0.9, "optB88-vdW": 1.02, "HSE06-D3(BJ)": 0.94, "ωB97M-V": 1.04, "spread": "0.14 eV (14%)"}, "vibrations": "calculated", "log10_prefactor_per_second_at_250_C": 14.2}, "log10_rate_of_the_fastest_reaction_per_site_per_second": {"r²SCAN+rVV10": [-9.2], "rev-vdW-DF2": [-11.1, -9.2, -7.9], "optB88-vdW": [-7.5, -5.8, -5.0], "HSE06-D3(BJ)": [-8.4, -6.9, -6.0], "ωB97M-V": [-8.6, -7.2, -6.3]}, "other_reactions": [{"equation": "Mo(MeCp)(CO)₂(NO) → Mo(MeCp)(CO)(NO)* + CO", "doubts": ["Some of these results are doubtful; see the notes after them."], "r²SCAN+rVV10": {"reaction_energy_with_the_by_product_in_the_gas_eV": 0.7}, "notes_on_the_results": {"doubts": ["Another proposed path, which might be lower, came to nothing in DFT."]}}], "notes_on_the_results": {"doubts": ["D3's coefficients for Mo switch near these structures, by a step of about 0.09 eV for each such atom, so HSE06-D3(BJ)'s values are less sure."]}}}, "co_reactant_on_the_clean_surface": {"oxidised Co": {"cell": "1.40 nm², 120 atoms before the gas, 1×1 k-points and 540 eV", "whole_molecule": {"held_by": "no bond or hydrogen bond, going by distances", "shortest_distances_Å": {"its H to the face's Co": 2.86}, "bader_charge_of_the_bound_molecule_e": -0.01, "binding_energy_eV": {"r²SCAN+rVV10": -0.11, "rev-vdW-DF2": -0.05, "optB88-vdW": -0.08, "HSE06-D3(BJ)": -0.12, "spread": "0.07 eV (64%)"}, "vibrations": "calculated", "desorption": {"log10_rate_constant_per_second": {"r²SCAN+rVV10": [12.8, 12.9, 12.9], "rev-vdW-DF2": ["at once", "at once", "at once"], "optB88-vdW": ["at once", "at once", 13.1], "HSE06-D3(BJ)": [12.7, 12.8, 12.8]}}}, "fastest_reaction_by_r²SCAN+rVV10_at_250_C": {"equation": "OH* + H₂ → H* + H₂O (one of its paths)", "doubts": ["Some of these results are doubtful; see the notes after them."], "sort": "condensation of its H–H with the face's O–H group", "lengths_at_its_top_Å": {"H–O, forming": 1.74, "Co–H, forming": 1.81}, "barrier_eV": {"r²SCAN+rVV10": 0.41, "rev-vdW-DF2": 0.33, "optB88-vdW": 0.36, "HSE06-D3(BJ)": 0.44, "spread": "0.11 eV (27%)"}, "top_eV": {"r²SCAN+rVV10": 0.3, "rev-vdW-DF2": 0.28, "optB88-vdW": 0.28, "HSE06-D3(BJ)": 0.32, "spread": "0.04 eV (13%)"}, "reaction_energy_with_the_by_product_in_the_gas_eV": {"r²SCAN+rVV10": 0.99, "rev-vdW-DF2": 0.51, "optB88-vdW": 0.64, "HSE06-D3(BJ)": 0.97, "spread": "0.48 eV (48%)"}, "desorption_barrier_of_the_by_product_eV": {"r²SCAN+rVV10": 1.15, "rev-vdW-DF2": 0.73, "HSE06-D3(BJ)": 1.19}, "vibrations": "calculated and estimated", "notes_on_the_results": {"doubts": ["Its top has no imaginary vibration among the atoms that were moved, so it's very flat, or needs more of the face to move."]}}, "log10_rate_of_the_fastest_reaction_per_site_per_second": {"r²SCAN+rVV10": [-5.0, -2.7, -1.1], "rev-vdW-DF2": [-0.1, 0.9], "optB88-vdW": [-0.9, 0.5, 1.3], "HSE06-D3(BJ)": [-4.8, -2.5, -1.0]}, "other_reactions": [{"equation": "H₂ → H* + H*", "r²SCAN+rVV10": {"top_eV": 0.29, "reaction_energy_eV": -0.16}, "notes_on_the_results": {"doubts": ["At 250 °C its product mostly falls back."]}}, {"equation": "OH* + H₂ → H* + H₂O (one of its paths)", "doubts": ["Some of these results are doubtful; see the notes after them."], "r²SCAN+rVV10": {"top_eV": 0.2, "reaction_energy_with_the_by_product_in_the_gas_eV": 1.33, "the_same_with_the_product_settled_to_a_lower_form_which_the_rates_do_not_use_eV": 0.99}, "notes_on_the_results": {"doubts": ["Its rate has the by-product leave before the product takes its settled form. If the two go together, the reaction may last more readily than its rate says, by up to 3.2 decades in r²SCAN+rVV10 at 250 °C."]}}]}}, "co_reactant_on_what_the_precursor_leaves_at_250_C": {"oxidised Co": {"the_fragment": "It's the product of O–H* + Mo(MeCp)(CO)₂(NO) → O–Mo(CO)₂(NO)* + MeCpH. The fragment is taken as given. By r²SCAN+rVV10 at 250 °C and 10 Pa it forms at 10^-1.5 s⁻¹ for each site. That first reaction has doubts of its own. An atom that is called the face's may be the fragment's.", "cell": "1.40 nm², 126 atoms before the gas, 1×1 k-points and 540 eV", "doubts": ["Some of these results are doubtful; see the notes after them."], "whole_molecule": {"held_by": "no bond or hydrogen bond, going by distances", "shortest_distances_Å": {"its H to the face's Co": 2.75}, "bader_charge_of_the_bound_molecule_e": -0.01, "binding_energy_eV": {"r²SCAN+rVV10": -0.12, "rev-vdW-DF2": -0.07, "optB88-vdW": -0.1, "HSE06-D3(BJ)": -0.13, "spread": "0.06 eV (50%)"}, "vibrations": "calculated", "desorption": {"log10_prefactor_per_second_at_250_C": 12.8, "log10_rate_constant_per_second": {"r²SCAN+rVV10": [12.5, 12.5, 12.6], "rev-vdW-DF2": ["at once", "at once", 13.0], "optB88-vdW": [12.7, 12.7, 12.8], "HSE06-D3(BJ)": [12.3, 12.4, 12.5], "spread": [null, null, 0.5]}}}, "fastest_reaction_by_r²SCAN+rVV10_at_250_C": {"equation": "Mo(CO)₂(NO)* + H₂ → MoH(CO)₂(NO)* + H*, with that H on an atom that held the fragment", "doubts": ["Some of these results are doubtful; see the notes after them."], "sort": "scission of its H–H bond across the fragment's bond to the face", "lengths_at_its_top_Å": {"H–H, parting": 0.94, "H–O, forming": 1.38, "Mo–H, forming": 1.94}, "bader_charge_of_the_gas's_atoms_at_its_end_e": 0.29, "barrier_eV": {"rev-vdW-DF2": 0.82, "optB88-vdW": 0.89, "HSE06-D3(BJ)": 1.02}, "top_eV": {"rev-vdW-DF2": 0.75, "optB88-vdW": 0.79, "HSE06-D3(BJ)": 0.89}, "reaction_energy_eV": {"r²SCAN+rVV10": -0.63, "rev-vdW-DF2": -0.44, "optB88-vdW": -0.41, "HSE06-D3(BJ)": -0.56, "spread": "0.22 eV (35%)"}, "vibrations": "calculated", "log10_prefactor_per_second_at_250_C": 10.3, "notes_on_the_results": {"doubts": ["By r²SCAN+rVV10 at 250 °C its product mostly falls back, so its rate rests on the assumed further step, and would be higher if that is quicker.", "A stretch of its way has no located saddle, and a higher one may lie there."]}}, "log10_rate_of_the_fastest_reaction_per_site_per_second": {"r²SCAN+rVV10": [-4.6, -4.7], "rev-vdW-DF2": [-3.6], "optB88-vdW": [-5.6, -3.9], "HSE06-D3(BJ)": [-7.6, -5.7, -5.9]}, "other_reactions": [{"equation": "Mo(CO)₂(NO)* + H₂ → Mo(CO)(NO)(H₂)* + CO", "doubts": ["Some of these results are doubtful; see the notes after them."], "r²SCAN+rVV10": {"top_eV": 0.91}, "notes_on_the_results": {"doubts": ["A stretch of its way has no located saddle, and a higher one may lie there."]}}], "notes_on_the_results": {"doubts": ["D3's coefficients for Mo switch near these structures, by a step of about 0.10 eV for each such atom, so HSE06-D3(BJ)'s values are less sure."]}}, "SiO₂": {"the_fragment": "It's the product of O–H* + Mo(MeCp)(CO)₂(NO) → O–Mo(CO)₂(NO)* + MeCpH. The fragment is taken as given. By r²SCAN+rVV10 at 250 °C and 10 Pa it forms at 10^-7.7 s⁻¹ for each site. An atom that is called the face's may be the fragment's.", "cell": "1.45 nm², 107 atoms before the gas, 1×1 k-points and 540 eV", "whole_molecule": {"held_by": "no bond or hydrogen bond, going by distances", "shortest_distances_Å": {"its H to the face's Mo": 2.08}, "its_most_stretched_bond": "H–H, by 4%", "bader_charge_of_the_bound_molecule_e": 0.01, "binding_energy_eV": {"r²SCAN+rVV10": -0.31, "rev-vdW-DF2": -0.26, "optB88-vdW": -0.26, "HSE06-D3(BJ)": -0.32, "ωB97M-V": -0.34, "spread": "0.08 eV (26%)"}, "vibrations": "calculated", "desorption": {"log10_prefactor_per_second_at_250_C": 14.9, "log10_rate_constant_per_second": {"r²SCAN+rVV10": [12.5, 12.9, "at once"], "rev-vdW-DF2": ["at once", "at once", "at once"], "optB88-vdW": ["at once", "at once", "at once"], "HSE06-D3(BJ)": [12.4, 12.9, "at once"], "ωB97M-V": [12.1, 12.6, 13.0]}}}, "fastest_reaction_by_r²SCAN+rVV10_at_250_C": {"equation": "Mo(CO)₂(NO)* + H₂ → Mo(CO)(NO)(H₂)* + CO", "doubts": ["Some of these results are doubtful; see the notes after them."], "sort": "displacement of the fragment's CO", "lengths_at_its_top_Å": {"Mo–C, parting": 3.67, "Mo–H, forming": 1.73}, "barrier_eV": {"r²SCAN+rVV10": 1.64, "rev-vdW-DF2": 1.67, "optB88-vdW": 1.64, "HSE06-D3(BJ)": 1.52, "ωB97M-V": 1.22, "spread": "0.45 eV (27%)"}, "top_eV": {"r²SCAN+rVV10": 1.33, "rev-vdW-DF2": 1.42, "optB88-vdW": 1.38, "HSE06-D3(BJ)": 1.2, "ωB97M-V": 0.88, "spread": "0.54 eV (41%)"}, "desorption_barrier_of_the_by_product_eV": {"r²SCAN+rVV10": 0.33, "rev-vdW-DF2": 0.28, "optB88-vdW": 0.38, "HSE06-D3(BJ)": 0.2, "ωB97M-V": 0.29, "spread": "0.18 eV (55%)"}, "vibrations": "calculated", "log10_prefactor_per_second_at_250_C": 13.2, "notes_on_the_results": {"doubts": ["Its saddle is very loose, or another motion's."]}}, "log10_rate_of_the_fastest_reaction_per_site_per_second": {"r²SCAN+rVV10": [-12.1, -8.9, -6.8], "rev-vdW-DF2": [-13.1, -9.7, -7.5], "optB88-vdW": [-12.6, -9.4, -7.2], "HSE06-D3(BJ)": [-10.6, -5.8], "ωB97M-V": [-6.7, -4.6, -3.2]}, "other_reactions": [{"equation": "Mo(CO)₂(NO)* + H₂ → MoH(CO)₂(NO)* + H*, with that H on an atom that held the fragment", "r²SCAN+rVV10": {"top_eV": 0.67, "reaction_energy_eV": 0.55}, "notes_on_the_results": {"doubts": ["At 250 °C its product mostly falls back."]}}]}}, "comparison": {"about": "These are calculated steps on ideal slabs, and no forecast of whether or where a film grows, even where the methods agree. A rule that we built on such steps called 22 of 50 published cases of selective deposition rightly (44%), where always saying “no selectivity” gets 25. What follows comes from the same states as the rates above. The precursor's uptake is how often an empty site gains it for at least a second. Where the bound molecule stays that long, every collision is assumed to count, less any that a calculated saddle before that state turns back. Otherwise it's the collisions times the chance of its likeliest reaction that leaves its central atom there. It has a range where a product can fall back or carry that atom off, or where the whole molecule, if it ignored its neighbours, would fill most sites but leaves within a second, as the further step that uses that state up takes a second or no time. Where r²SCAN+rVV10 has a by-product leave within that second, its calculated exit is the further step, and gives no range.", "log10_of_the_precursor's_uptake_on_oxidised Co_over_that_on_SiO₂": {"r²SCAN+rVV10": ["7.7 to 10.0", "6.1 to 8.0", "5.0 to 6.6"], "rev-vdW-DF2": [10.1], "optB88-vdW": ["-2.3 to 8.7", 6.9, 5.7], "HSE06-D3(BJ)": ["4.2 to 8.6", "3.3 to 6.8", "2.6 to 5.6"]}, "at_250_C": "By r²SCAN+rVV10, on oxidised Co the precursor is taken up by reacting (O–H* + Mo(MeCp)(CO)₂(NO) → O–Mo(CO)₂(NO)* + MeCpH), at about 10^-2 s⁻¹, or at about 10^0 s⁻¹ if the product of another path (Mo(MeCp)(CO)₂(NO) → MoC₈H₇NO₃*, with new covalent bonds), which can fall back, is used up at once. On oxidised Co that reaction may have an easier way than the one that is given, so the rate may be too low. On SiO₂ the precursor is taken up by reacting (O–H* + Mo(MeCp)(CO)₂(NO) → O–Mo(CO)₂(NO)* + MeCpH), at about 10^-8 s⁻¹. Its calculated uptake is at least tenfold faster on oxidised Co by all 4 methods."}, "run_times": {"about": "Measured hours of all the calculations that this pair draws on, most of which other records share. A card is a GPU.", "programs": ["dft", "dft", "PET-MAD-S 1.6.0", "PET-OMat-S 1.0.0", "simple-dftd3 1.7"], "r²SCAN+rVV10": {"core_hours": 3244.6, "card_hours": 1.13}, "rev-vdW-DF2": {"core_hours": 68.71}, "optB88-vdW": {"core_hours": 68.28}, "HSE06-D3(BJ)": {"core_hours": 534.11, "card_hours": 0.18}, "ωB97M-V": {"core_hours": 202.15, "card_hours": 0.01}, "searches, and other runs": {"core_hours": 395.08, "card_hours": 0.34}}}